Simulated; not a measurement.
{"formula": "BiTeO4", "space_group": "C2", "property": "point defect", "of": {"defect": "Bi vacancy", "site": ["Bi", "4c", 0.2251, 0.5085, 0.0986]}, "method": {"name": "HSE06 supercell at one k-point, with the atoms held where r²SCAN left them after a search in PBEsol, and corrected for its size", "program": "VASP 6.6.1, with our DFT code for the band gap and the permittivities, and pydefect 0.10.1 for the correction", "known_error": "This sort of defect wasn't checked systematically, but donors' levels deeper than 0.1 eV were 0.3 eV from measured ones on average, and anion vacancies' 0.5 eV."}, "notes": ["The remaining notes are on the crystal's structure and ground state.", "With spin–orbit coupling a gap in r²SCAN is usually too narrow, so it needn't be nearer the real one than the gap without."], "caution": "Some of these results are doubtful; see the notes after them.", "structure": {"cell": {"a": 12.788, "b": 5.608, "c": 10.306, "beta": 114.56}, "sites": [["Bi", "2a", 0, 0, 0], ["Bi", "2b", 0, 0.0673, 0.5], ["Bi", "4c", 0.2251, 0.5085, 0.0986], ["Te", "4c", -0.0006, 0.552, 0.2493], ["Te", "4c", 0.2328, 0.6301, 0.6354], ["O", "4c", 0.0685, 0.767, 0.4058], ["O", "4c", 0.0784, 0.331, 0.9065], ["O", "4c", 0.1003, 0.6675, 0.1662], ["O", "4c", 0.0989, 0.3019, 0.3584], ["O", "4c", 0.1033, 0.7924, 0.874], ["O", "4c", 0.111, 0.4527, 0.6699], ["O", "4c", 0.1833, 0.9416, 0.6541], ["O", "4c", 0.1849, 0.148, 0.1585]], "relaxed_in": "r²SCAN", "starting_structure": "a calculated one from the Alexandria database"}, "values": {"stable_charges": null, "transition_levels": null}, "ground_state": {"method": "r²SCAN", "program": "our DFT code", "energy_above_hull_meV_per_atom": 0, "magnetic_order": "none"}, "notes_on_the_results": {"notes": ["Charges from +3 to −1 were calculated, in a supercell of 72 atoms whose images lie 10.3 Å apart. There, at one mean-value k-point, away from Γ, VASP relaxed 20 defect structures with PBEsol, and then, with r²SCAN, the best at each charge that the defect held. A relaxation stops, often at its first step in the second functional, once it is predicted to gain under 4 meV more in the first or 8 meV in the second, and that gain is counted. One that runs out of steps may have up to 50 meV left. The size correction (after Kumagai and Oba) uses a static permittivity of 24 to 67 by axis. Of three sites it is on the one that is lowest at a charge of +1, by 0.42 and 0.60 eV in PBEsol. Its other charges were started only there, and on another site its levels may differ.", "VASP then ran HSE06 on four of the defect's structures and on the perfect cell, with the atoms held. Those are the states that were stable in r²SCAN or might become so, and the hybrid hasn't tested any other charge. The valence-band top is the perfect cell's highest level, moved by r²SCAN's step from its k-point to the true top, and the gap of 3.7 eV is HSE06's by our DFT code. These values leave out spin–orbit coupling, which narrows the ground state's gap by 0.18 eV.", "Its levels in HSE06 aren't settled, since not every run finished soundly.", "Counting from the valence-band top, the study from r²SCAN's energies, in the same gap, has (+1/0) at 1.52 eV; (0/−1) at 1.55 eV.", "These further numbers aren't settled. By HSE06's own states, at +1, 0 and −1, (+1/0) lies 1.66 eV above the valence-band top, and (0/−1) lies 1.71 eV above the valence-band top.", "Another form of this crystal is 4 meV per atom lower, so this one may be unstable to a distortion that this supercell can't hold.", "The remaining notes are on the crystal's structure and ground state.", "Without spin–orbit coupling, a wide gap in r²SCAN of an oxide of Bi is typically within about 10% of the measured edge of absorption."]}, "run_times": {"this_property": ["Our DFT code, r²SCAN single point (24 atoms, 30 k-points): 22 s on 4 vCPUs (AMD EPYC).", "Our DFT code, HSE06 single point with band energies (24 atoms, 30 k-points, bands at 4 k-points): 3.7 min on 16 vCPUs (AMD EPYC).", "Our DFT code, r²SCAN single point with band energies (24 atoms, 60 k-points, bands at 4 k-points): 12 s on 16 vCPUs (AMD EPYC).", "Our DFT code, r²SCAN DFPT Γ-point phonons, permittivity and Born charges with their ground state (24 atoms, 30 k-points, further k-points of its own for the field's response): 97 s on 16 vCPUs (AMD EPYC).", "pydefect, finite-size charge corrections, 23 runs: 2 to 3 s each on 4 vCPUs, summing to 55 s.", "Its runs, timed or not, include those on the perfect crystal, and the semilocal search for the defect's structures."]}}